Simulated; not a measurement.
{"material": "amorphous SiO₂/largely crystalline HfO₂ with an oxide layer of 50% Ba and 50% Ga", "family": "dipole layers between amorphous silica and largely crystalline hafnia", "design": {"dopant": "Ga", "codopant": "Ba", "share": 50}, "added_cations_1e14_per_cm2": {"Ba": 3.63, "Ga": 3.63}, "method": "Learned potentials made this structure. NEP89 quenched the two films, and PET-MAD relaxed them, and then, with every mass set to 25 u, melted the middle of the stack at 5000 K, held it at 3200 K for 4.5 ps, cooled it to 1400 K in 9 ps and then to 100 K, and relaxed it. r²SCAN at 500 eV (PAW, Γ point, dipole correction) then relaxed it for up to 12 steps, towards 0.12 eV/Å. Atoms tagged 0 stayed where the potentials put them, and those tagged 2 moved as one body. The undoped stacks' and crystalline oxides' values were calculated beforehand in the DFT code, with the same PAW files. A threshold shift is the vacuum step of a blank, which is the same stack with a layer of HfO₂, less this stack's.", "check_against_measurements": "This method missed its check: for six elements, differences between mean shifts were 0.32 V off, where 0.25 was allowed and predicting no change gives 0.44. That supports a large change's direction, and not its size. The other quantities are unchecked. No measured shift was compared for Ba. No measured shift was compared for Ga.", "limits": "There is no silicon channel, gate metal or fixed charge, and the layer was put at the interface by hand. The potentials have no explicit long-range electrostatics. PET-MAD's energies favour large dipoles more than r²SCAN's do, so it probably exaggerates differences between layers. The slab's free faces can set its gap. The melt's height is fixed by an assumed volume for each oxide, which the added thickness mostly repeats.", "note": "This is one small glass. Its step scatters from glass to glass by 0.6 to 1.2 V, depending on the layer, so only the mean of many is a prediction. A state's shares are as the DFT code divides it among the atoms, and another division would give other shares.", "zero_of_the_shifts": "The blank only adds HfO₂ to HfO₂, which should shift nothing, yet its vacuum step lies 0.26 ± 0.05 V from that of the stack with no layer, for an unknown cause. So the zero of these shifts is unsure by about that much, and those from the blank were mostly more negative than the measured ones.", "threshold_shift_of_all_cells_V": {"mean": -0.695, "standard_error": 0.082, "cells": 128, "mean_from_the_stack_with_no_layer": -0.43}, "r2SCAN": {"vacuum_step_hafnia_less_silica_eV": 0.124, "slab_gap_eV": 3.381, "highest_filled_state_shares": {"Si": 0.0, "O": 0.95, "Hf": 0.05, "Ga": 0.0, "Ba": 0.0}, "lowest_empty_state_shares": {"Si": 0.1, "O": 0.62, "Hf": 0.03, "Ga": 0.2, "Ba": 0.05}, "threshold_shift_V": -2.037, "largest_force_left_eV_per_angstrom": 0.052, "dopants": {"Ba": {"effective_coordination_number": 5.44, "oxygen_bond_angstrom": 2.722, "share_of_its_oxygens_on_Si": 0.27, "share_of_its_oxygens_on_Hf": 0.59}, "Ga": {"effective_coordination_number": 3.59, "oxygen_bond_angstrom": 1.837, "share_of_its_oxygens_on_Si": 0.18, "share_of_its_oxygens_on_Hf": 0.55}}, "Si_O_Si_bridges": 46, "oxygens_on_one_Si": 4, "O_O_bonds": 0}, "structure_from_the_learned_potentials": {"cell_angstrom": [10.5, 10.5, 29.0], "elements": "Si Si O O O O Si Si O Si Si Si O O Si O O O O O Si Si Si O Si Si O O Si Si O Si O O O O O Si Si O O O O O O O O O O O Si O Si O O O Si O O O Si O O O O O O O O Si Si O O O O O O O O Hf Hf O Hf Hf O O Hf O O Hf Hf O O O Hf O O O O O O O Hf O O Hf Hf Hf Hf O O Hf Hf O O O Hf Hf O O O O O O Hf O O Hf Hf O O O O Hf O O Hf O O O Hf O Hf O Ga O Ba Ga Ba O Ba Ga O O O O O O Ba Ga O O", "tags": "010100010111011111010101011000001110111100011011101101011010000110011010122222112222222112211212121211111112222112212221112122121212211111221111111111111111111111", "positions_angstrom": [[0.085, 1.847, 6.193], [1.024, 8.114, 9.187], [5.733, 1.923, 8.855], [1.44, 2.232, 11.259], [9.48, 2.924, 5.562], [9.494, 8.159, 6.133], [8.336, 3.964, 6.188], [1.179, 8.787, 12.138], [6.788, 7.422, 5.903], [3.086, 2.243, 11.141], [6.818, 2.134, 10.003], [3.885, 10.017, 12.169], [6.843, 3.628, 5.614], [1.288, 7.22, 12.547], [4.653, 7.165, 11.008], [3.737, 2.98, 12.401], [5.849, 6.166, 11.464], [10.21, 9.338, 12.573], [8.656, 5.58, 6.084], [7.661, 9.94, 12.832], [0.212, 9.227, 6.484], [0.29, 3.392, 11.292], [4.4, 2.756, 8.46], [9.613, 2.925, 12.36], [8.275, 7.118, 6.565], [8.738, 7.149, 9.692], [1.386, 8.926, 10.542], [4.267, 8.167, 5.121], [3.259, 9.254, 5.872], [3.869, 7.798, 8.24], [1.657, 8.867, 5.76], [5.261, 3.991, 5.875], [8.793, 3.393, 14.839], [8.198, 5.781, 10.379], [2.902, 5.451, 13.677], [4.216, 2.88, 5.25], [4.542, 8.605, 11.762], [6.611, 0.648, 12.669], [7.05, 5.075, 11.269], [3.555, 3.061, 9.808], [1.594, 2.156, 5.644], [10.28, 0.24, 5.997], [2.362, 7.375, 8.668], [4.852, 7.697, 9.506], [2.393, 9.689, 12.805], [8.092, 7.309, 8.185], [8.309, 1.755, 9.478], [3.59, 0.676, 11.071], [6.67, 3.673, 10.526], [3.715, 9.208, 7.442], [8.298, 3.257, 13.346], [8.459, 8.351, 10.778], [5.203, 6.975, 5.801], [7.549, 4.572, 12.74], [8.313, 3.641, 7.769], [7.232, 1.953, 13.426], [8.652, 8.664, 12.405], [0.012, 2.103, 7.794], [10.357, 7.031, 9.496], [4.516, 6.73, 7.24], [3.172, 1.799, 5.921], [5.078, 5.465, 5.175], [3.427, 1.845, 7.532], [1.084, 4.737, 11.812], [10.107, 3.584, 9.843], [3.462, 0.288, 5.364], [4.916, 3.97, 7.487], [4.512, 8.308, 14.5], [6.433, 1.046, 11.134], [9.313, 2.744, 8.663], [2.153, 5.881, 12.256], [0.502, 9.185, 8.102], [2.025, 6.207, 18.106], [4.377, 4.304, 22.066], [1.9, 2.548, 23.823], [4.709, 6.054, 23.877], [9.959, 2.546, 23.878], [1.901, 6.051, 23.824], [1.709, 3.035, 14.858], [9.512, 5.911, 18.628], [3.266, 9.55, 22.35], [7.149, 9.552, 23.822], [5.854, 7.8, 23.452], [0.603, 4.296, 23.453], [4.377, 0.802, 22.067], [1.849, 7.801, 21.865], [0.602, 7.797, 23.452], [2.474, 8.697, 17.838], [0.147, 0.347, 19.109], [0.605, 0.797, 23.453], [8.517, 9.549, 22.35], [3.005, 3.862, 17.877], [4.981, 7.65, 18.644], [9.629, 0.798, 22.066], [2.6, 2.303, 16.708], [7.1, 7.797, 21.865], [8.37, 2.458, 20.29], [1.9, 9.549, 23.823], [10.367, 7.933, 18.853], [7.151, 6.052, 23.825], [0.221, 4.337, 18.156], [2.868, 9.563, 20.182], [6.939, 4.067, 19.724], [8.266, 0.938, 18.036], [5.717, 4.934, 18.484], [1.716, 7.532, 19.607], [1.776, 4.37, 19.642], [3.266, 6.053, 22.351], [5.852, 0.8, 23.453], [4.708, 9.55, 23.877], [7.147, 2.549, 23.822], [4.18, 9.647, 18.395], [9.389, 9.559, 18.195], [9.96, 6.047, 23.875], [1.849, 4.3, 21.867], [5.715, 9.86, 19.717], [8.516, 2.547, 22.351], [8.517, 6.048, 22.35], [4.706, 2.553, 23.879], [8.257, 9.53, 20.199], [3.041, 2.639, 20.314], [1.723, 7.549, 15.285], [9.627, 4.296, 22.067], [5.987, 2.35, 19.191], [3.267, 2.552, 22.35], [7.099, 0.799, 21.866], [0.612, 2.664, 19.982], [5.852, 4.301, 23.454], [9.822, 2.46, 18.508], [7.097, 4.301, 21.868], [7.914, 6.132, 20.005], [1.849, 0.802, 21.866], [9.628, 7.799, 22.063], [6.781, 8.024, 19.669], [7.675, 8.399, 17.979], [3.2, 5.977, 20.209], [7.123, 0.853, 19.764], [4.238, 2.734, 15.429], [4.378, 7.802, 22.064], [9.959, 9.547, 23.877], [1.912, 1.007, 19.833], [0.498, 5.927, 20.179], [4.029, 5.837, 18.031], [4.43, 6.002, 16.098], [3.277, 3.495, 14.065], [0.616, 2.0, 17.01], [7.047, 7.37, 15.611], [1.511, 9.038, 16.312], [6.52, 2.745, 16.533], [8.416, 7.479, 13.396], [0.278, 5.27, 15.435], [3.389, 6.943, 14.962], [3.133, 0.933, 18.168], [5.051, 0.204, 13.218], [9.079, 6.34, 16.804], [2.484, 0.06, 15.548], [3.293, 6.282, 11.182], [10.272, 9.597, 16.387], [0.029, 1.064, 14.596], [4.18, 9.933, 15.217], [5.189, 10.175, 16.684], [8.3, 3.983, 18.279]]}, "structure_after_r2SCAN": {"cell_angstrom": [10.5, 10.5, 29.0], "elements": "Si Si O O O O Si Si O Si Si Si O O Si O O O O O Si Si Si O Si Si O O Si Si O Si O O O O O Si Si O O O O O O O O O O O Si O Si O O O Si O O O Si O O O O O O O O Si Si O O O O O O O O Hf Hf O Hf Hf O O Hf O O Hf Hf O O O Hf O O O O O O O Hf O O Hf Hf Hf Hf O O Hf Hf O O O Hf Hf O O O O O O Hf O O Hf Hf O O O O Hf O O Hf O O O Hf O Hf O Ga O Ba Ga Ba O Ba Ga O O O O O O Ba Ga O O", "tags": "010100010111011111010101011000001110111100011011101101011010000110011010122222112222222112211212121211111112222112212221112122121212211111221111111111111111111111", "positions_angstrom": [[0.085, 1.847, 6.193], [1.033, 8.124, 9.194], [5.733, 1.923, 8.855], [1.472, 2.276, 11.268], [9.48, 2.924, 5.562], [9.494, 8.159, 6.133], [8.336, 3.964, 6.188], [1.203, 8.825, 12.131], [6.788, 7.422, 5.903], [3.116, 2.292, 11.149], [6.823, 2.17, 9.994], [3.93, 10.063, 12.18], [6.843, 3.628, 5.614], [1.29, 7.257, 12.524], [4.688, 7.224, 11.005], [3.795, 3.064, 12.368], [5.878, 6.209, 11.429], [10.237, 9.383, 12.556], [8.656, 5.58, 6.084], [7.694, 9.993, 12.786], [0.212, 9.227, 6.484], [0.327, 3.442, 11.28], [4.4, 2.756, 8.46], [9.655, 3.012, 12.36], [8.275, 7.118, 6.565], [8.756, 7.17, 9.693], [1.401, 8.956, 10.528], [4.267, 8.167, 5.121], [3.259, 9.254, 5.872], [3.869, 7.798, 8.24], [1.657, 8.867, 5.76], [5.261, 3.991, 5.875], [8.833, 3.494, 14.839], [8.227, 5.804, 10.377], [2.949, 5.525, 13.655], [4.216, 2.88, 5.25], [4.616, 8.672, 11.744], [6.654, 0.709, 12.671], [7.065, 5.104, 11.25], [3.557, 3.092, 9.791], [1.594, 2.156, 5.644], [10.28, 0.24, 5.997], [2.362, 7.375, 8.668], [4.863, 7.738, 9.49], [2.433, 9.709, 12.781], [8.092, 7.309, 8.185], [8.308, 1.76, 9.469], [3.623, 0.727, 11.087], [6.684, 3.721, 10.471], [3.715, 9.208, 7.442], [8.341, 3.323, 13.351], [8.492, 8.389, 10.754], [5.203, 6.975, 5.801], [7.539, 4.592, 12.719], [8.313, 3.641, 7.769], [7.309, 1.994, 13.431], [8.682, 8.713, 12.386], [0.012, 2.103, 7.794], [10.37, 7.035, 9.482], [4.516, 6.73, 7.24], [3.172, 1.799, 5.921], [5.078, 5.465, 5.175], [3.427, 1.845, 7.532], [1.132, 4.792, 11.756], [10.123, 3.585, 9.829], [3.462, 0.288, 5.364], [4.916, 3.97, 7.487], [4.568, 8.421, 14.487], [6.442, 1.118, 11.146], [9.313, 2.744, 8.663], [2.182, 5.935, 12.248], [0.502, 9.185, 8.102], [2.137, 6.333, 18.085], [4.52, 4.438, 22.04], [2.043, 2.683, 23.798], [4.852, 6.188, 23.852], [10.102, 2.681, 23.852], [2.044, 6.185, 23.798], [1.792, 3.105, 14.799], [9.635, 6.058, 18.616], [3.41, 9.685, 22.325], [7.292, 9.686, 23.796], [5.998, 7.934, 23.426], [0.746, 4.43, 23.427], [4.52, 0.936, 22.041], [1.992, 7.936, 21.839], [0.745, 7.932, 23.426], [2.612, 8.804, 17.792], [0.269, 0.494, 19.068], [0.748, 0.931, 23.427], [8.66, 9.684, 22.324], [3.09, 3.983, 17.817], [5.115, 7.771, 18.593], [9.772, 0.932, 22.04], [2.69, 2.405, 16.68], [7.243, 7.931, 21.839], [8.498, 2.592, 20.255], [2.043, 9.683, 23.798], [10.5, 8.073, 18.834], [7.294, 6.187, 23.799], [0.325, 4.474, 18.149], [2.997, 9.69, 20.143], [7.061, 4.199, 19.702], [8.373, 1.058, 18.003], [5.807, 5.034, 18.47], [1.841, 7.665, 19.597], [1.894, 4.497, 19.624], [3.409, 6.187, 22.325], [5.995, 0.934, 23.427], [4.852, 9.684, 23.851], [7.29, 2.683, 23.796], [4.296, 9.767, 18.376], [9.512, 9.694, 18.187], [10.103, 6.182, 23.849], [1.992, 4.434, 21.842], [5.838, 9.99, 19.686], [8.659, 2.681, 22.326], [8.66, 6.182, 22.324], [4.85, 2.688, 23.853], [8.389, 9.665, 20.163], [3.168, 2.77, 20.272], [1.798, 7.638, 15.249], [9.77, 4.43, 22.041], [6.115, 2.473, 19.182], [3.41, 2.686, 22.324], [7.242, 0.934, 21.84], [0.735, 2.793, 19.951], [5.995, 4.436, 23.428], [9.927, 2.597, 18.49], [7.24, 4.436, 21.842], [8.024, 6.263, 19.966], [1.992, 0.936, 21.84], [9.771, 7.933, 22.037], [6.903, 8.16, 19.648], [7.798, 8.526, 17.963], [3.329, 6.108, 20.174], [7.248, 0.981, 19.755], [4.322, 2.796, 15.394], [4.521, 7.936, 22.038], [10.102, 9.682, 23.851], [2.035, 1.143, 19.818], [0.617, 6.066, 20.165], [4.141, 5.96, 18.002], [4.53, 6.094, 16.053], [3.365, 3.574, 14.042], [0.699, 2.153, 16.957], [7.13, 7.477, 15.654], [1.61, 9.125, 16.287], [6.599, 2.811, 16.565], [8.419, 7.538, 13.379], [0.4, 5.326, 15.478], [3.468, 7.038, 14.939], [3.229, 1.048, 18.126], [5.096, 0.271, 13.218], [9.208, 6.471, 16.784], [2.558, 0.164, 15.511], [3.32, 6.364, 11.18], [10.378, 9.705, 16.371], [0.107, 1.158, 14.603], [4.258, 10.047, 15.209], [5.297, 10.294, 16.652], [8.399, 4.108, 18.242]]}, "run_times": ["melt and quench of 2 cells with the learned potential PET-MAD, 64 runs (162 atoms): 2,363 to 5,085 s each on 4 vCPUs (AMD EPYC, Intel Xeon).", "r²SCAN relaxation, 128 runs (162 atoms): 105 to 721 s each on 16 vCPUs (AMD EPYC, Intel Xeon).", "HSE06 single point, 4 runs (162 atoms): 420 to 1,134 s each on 16 vCPUs (AMD EPYC, Intel Xeon)."]}